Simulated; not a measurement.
{"formula": "RbBiCuCl6", "space_group": "C2", "property": "band gap", "method": {"name": "HSE06, without phonons or spin–orbit coupling, but for the values that name the coupling", "program": "dft", "known_error": "In our tests on 44 magnetic insulators of 3d metals, HSE06 missed the measured gap, mostly an edge of absorption, by 0.7 eV on average, and was usually too wide."}, "notes": ["The least direct gap is taken within one spin.", "That is with the moments along c, and is only an estimate, since a magnet's band edges may be other states in the two methods.", "Coordinates of k are in the reciprocal axes of the conventional cell.", "The remaining notes are on the crystal's structure and ground state.", "r²SCAN binds monovalent Cu in halides too weakly against divalent Cu and the metal, by 0.3 to 0.5 eV for each Cu atom in our tests against measurement. So it makes the real CuCl, CuBr and CuI unstable, and halides with less Cu too stable.", "r²SCAN+rVV10 can choose the wrong magnetic order, or give one to a crystal that really has none."], "caution": "The crystal's structure or ground state is in some doubt; see the notes after the results.", "structure": {"cell": {"a": 7.025, "b": 11.2, "c": 7.023, "beta": 95.39}, "sites": [["Rb", "2a", 0, 0, 0], ["Bi", "2b", 0, 0.6556, 0.5], ["Cu", "2b", 0, 0.3099, 0.5], ["Cl", "4c", 0.1259, 0.4524, 0.7082], ["Cl", "4c", 0.1701, 0.1659, 0.6799], ["Cl", "4c", 0.1934, 0.7937, 0.7498]], "relaxed_in": "r²SCAN+rVV10", "starting_structure": "a calculated one from the Alexandria database"}, "values": {"band_gap_eV": 2.46, "gap_type": "indirect", "valence_top_at": "zone-boundary point k = (0, 1, 0)", "conduction_bottom_at": "zone-boundary point k = (0, 1, 0.5)", "least_direct_gap_eV": 2.54, "least_direct_gap_at": "zone-boundary point k = (0, 1, 0)", "band_gap_with_spin_orbit_eV": 2.44, "sizes_of_the_largest_moments_within_atomic_spheres_μB": {"Cu": 0.68}}, "ground_state": {"method": "r²SCAN+rVV10", "program": "dft", "energy_above_hull_meV_per_atom": 53, "band_gap_eV": 1.19, "band_gap_with_spin_orbit_eV": 1.17, "magnetic_order": "ferromagnetic", "kind_of_order_is_decided_in_this_method": false}, "notes_on_the_results": {"notes": ["Both edges belong to the minority spin.", "The gap with spin–orbit coupling is HSE06's, less the 0.02 eV that the coupling takes from the gap in r²SCAN+rVV10 on this structure.", "The remaining notes are on the crystal's structure and ground state.", "The magnetic order is undecided, since the lowest states are too close to rank with confidence.", "The gap depends on the order: in r²SCAN+rVV10 and on the same k-points, another state, with opposed spins and no net moment, has a gap that is 0.10 eV wider."]}, "run_times": {"this_property": ["HSE06 single point with band energies (9 atoms, 30 k-points, bands at 5 k-points, spin-polarised): 48 s on 16 vCPUs (Intel Xeon)."]}}